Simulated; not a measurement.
{"formula": "Ba2FeInO5", "space_group": "Imma", "property": "shifts of the vibrations at Γ with pressure", "method": {"name": "harmonic modes at Γ, from force constants by displacements in r²SCAN+U, in cells with 2% less and more volume, with the shape and atoms relaxed, in the same magnetic order", "program": "The DFT code, with our own scripts for the modes and their slopes", "known_error": "We haven't tested a magnet's slopes against measurement, but in 14 insulators without moments, half of 62 measured slopes, all under 10 cm⁻¹ per GPa, were met within 0.4."}, "notes": ["A Grüneisen parameter is −d ln ν/d ln V, and a slope is that times the frequency over the bulk modulus, both at zero pressure and 0 K.", "In our tests, two codes' Grüneisen parameters differed by up to 0.15 for lines above 170 cm⁻¹, and mostly by up to 0.4 for those from 90 to 150, and none under 90 was compared. For a line near 90 cm⁻¹ that pressure softens fast, they were −5.9 and −4.4.", "Polar modes are taken at their transverse frequencies.", "The remaining notes are on the crystal's structure and ground state.", "In our tests on oxides, the gap in r²SCAN with a U missed measured ones by 0.5 eV on average, and was about as often too wide as too narrow.", "r²SCAN+U can choose the wrong magnetic order, or give one to a crystal that really has none."], "structure": {"cell": {"a": 5.956, "b": 15.681, "c": 6.125}, "sites": [["Ba", "8h", 0, 0.1183, 0.5043], ["Fe", "4e", 0, 0.25, 0.0613], ["In", "4a", 0, 0, 0], ["O", "4c", 0.25, 0.25, 0.25], ["O", "8g", 0.25, 0.0124, 0.25], ["O", "8h", 0, 0.1436, 0.9293]], "relaxed_in": "r²SCAN+U (U = 2.5 eV on Fe)", "starting_structure": "a guess, made by putting other elements into another crystal's structure, and relaxing or resizing it with learned potentials"}, "values": {"highest_mode_slope_cm-1_per_GPa": 5.9, "highest_mode_gruneisen_parameter": 0.83, "least_gruneisen_parameter_of_modes_from_50_cm-1": -0.31, "modes": [{"frequency_cm-1": 62, "symmetry": "B3u", "allowed_in": "infrared", "gruneisen_parameter": 12.5, "slope_cm-1_per_GPa": 7.2, "kinetic_energy_and_motion": "O 92%"}, {"frequency_cm-1": 67, "symmetry": "B1g", "allowed_in": "Raman", "gruneisen_parameter": 3.5, "slope_cm-1_per_GPa": 2.2, "kinetic_energy_and_motion": "Ba 91%"}, {"frequency_cm-1": 84, "symmetry": "Au", "allowed_in": "neither Raman nor infrared", "gruneisen_parameter": 3.1, "slope_cm-1_per_GPa": 2.4, "kinetic_energy_and_motion": "Ba 90%"}, {"frequency_cm-1": 88, "symmetry": "B3g", "allowed_in": "Raman", "gruneisen_parameter": 2.0, "slope_cm-1_per_GPa": 1.7, "kinetic_energy_and_motion": "Ba 96%"}, {"frequency_cm-1": 88, "symmetry": "B1u", "allowed_in": "infrared", "gruneisen_parameter": 1.7, "slope_cm-1_per_GPa": 1.4, "kinetic_energy_and_motion": "Ba 92%"}, {"frequency_cm-1": 91, "symmetry": "B2g", "allowed_in": "Raman", "gruneisen_parameter": 3.0, "slope_cm-1_per_GPa": 2.6, "kinetic_energy_and_motion": "Ba 94%"}, {"frequency_cm-1": 103, "symmetry": "B2u", "allowed_in": "infrared", "gruneisen_parameter": 2.2, "slope_cm-1_per_GPa": 2.2, "kinetic_energy_and_motion": "Ba 82%"}, {"frequency_cm-1": 104, "symmetry": "B3u", "allowed_in": "infrared", "gruneisen_parameter": 3.8, "slope_cm-1_per_GPa": 3.6, "kinetic_energy_and_motion": "O 38%, Ba 33%, Fe 28%"}, {"frequency_cm-1": 109, "symmetry": "Ag", "allowed_in": "Raman", "gruneisen_parameter": 2.0, "slope_cm-1_per_GPa": 2.1, "kinetic_energy_and_motion": "Ba 95%"}, {"frequency_cm-1": 114, "symmetry": "B3g", "allowed_in": "Raman", "gruneisen_parameter": 1.3, "slope_cm-1_per_GPa": 1.4, "kinetic_energy_and_motion": "Ba 100%"}, {"frequency_cm-1": 123, "symmetry": "B2u", "allowed_in": "infrared", "gruneisen_parameter": 1.7, "slope_cm-1_per_GPa": 2.0, "kinetic_energy_and_motion": "Ba 44%, In 44%"}, {"frequency_cm-1": 134, "symmetry": "Au", "allowed_in": "neither Raman nor infrared", "gruneisen_parameter": 1.0, "slope_cm-1_per_GPa": 1.2, "kinetic_energy_and_motion": "O 93%"}, {"frequency_cm-1": 135, "symmetry": "B1u", "allowed_in": "infrared", "gruneisen_parameter": 1.2, "slope_cm-1_per_GPa": 1.4, "kinetic_energy_and_motion": "In 54%, Fe 25%"}, {"frequency_cm-1": 138, "symmetry": "Ag", "allowed_in": "Raman", "gruneisen_parameter": 1.3, "slope_cm-1_per_GPa": 1.7, "kinetic_energy_and_motion": "Ba 96%"}, {"frequency_cm-1": 138, "symmetry": "B1u", "allowed_in": "infrared", "gruneisen_parameter": 1.8, "slope_cm-1_per_GPa": 2.3, "kinetic_energy_and_motion": "In 66%, Ba 26%"}, {"frequency_cm-1": 145, "symmetry": "B3u", "allowed_in": "infrared", "gruneisen_parameter": 0.9, "slope_cm-1_per_GPa": 1.2, "kinetic_energy_and_motion": "In 53%, O 22%"}, {"frequency_cm-1": 149, "symmetry": "B1g", "allowed_in": "Raman", "gruneisen_parameter": 2.7, "slope_cm-1_per_GPa": 3.8, "kinetic_energy_and_motion": "O 92%"}, {"frequency_cm-1": 155, "symmetry": "B1u", "allowed_in": "infrared", "gruneisen_parameter": 2.4, "slope_cm-1_per_GPa": 3.4, "kinetic_energy_and_motion": "In 36%, Fe 25%, Ba 20%"}, {"frequency_cm-1": 159, "symmetry": "B2u", "allowed_in": "infrared", "gruneisen_parameter": 3.1, "slope_cm-1_per_GPa": 4.6, "kinetic_energy_and_motion": "O 45%, In 25%, Fe 22%"}, {"frequency_cm-1": 171, "symmetry": "B2g", "allowed_in": "Raman", "gruneisen_parameter": 0.59, "slope_cm-1_per_GPa": 0.9, "kinetic_energy_and_motion": "O 90%"}, {"frequency_cm-1": 183, "symmetry": "B3g", "allowed_in": "Raman", "gruneisen_parameter": 3.07, "slope_cm-1_per_GPa": 5.2, "kinetic_energy_and_motion": "O 53%, Fe 45%"}, {"frequency_cm-1": 189, "symmetry": "B1g", "allowed_in": "Raman", "gruneisen_parameter": -0.03, "slope_cm-1_per_GPa": -0.1, "kinetic_energy_and_motion": "O 99%"}, {"frequency_cm-1": 229, "symmetry": "B2u", "allowed_in": "infrared", "gruneisen_parameter": 2.4, "slope_cm-1_per_GPa": 5.1, "kinetic_energy_and_motion": "In 46%, O 41%"}, {"frequency_cm-1": 235, "symmetry": "Au", "allowed_in": "neither Raman nor infrared", "gruneisen_parameter": 1.17, "slope_cm-1_per_GPa": 2.6, "kinetic_energy_and_motion": "In 75%, O 20%"}, {"frequency_cm-1": 240, "symmetry": "B3u", "allowed_in": "infrared", "gruneisen_parameter": 1.12, "slope_cm-1_per_GPa": 2.5, "kinetic_energy_and_motion": "O 87%"}, {"frequency_cm-1": 246, "symmetry": "Au", "allowed_in": "neither Raman nor infrared", "gruneisen_parameter": 1.05, "slope_cm-1_per_GPa": 2.4, "kinetic_energy_and_motion": "O 98%"}, {"frequency_cm-1": 246, "symmetry": "Ag", "allowed_in": "Raman", "gruneisen_parameter": 1.48, "slope_cm-1_per_GPa": 3.4, "kinetic_energy_and_motion": "O 81%"}, {"frequency_cm-1": 247, "symmetry": "B2u", "allowed_in": "infrared", "gruneisen_parameter": 1.7, "slope_cm-1_per_GPa": 3.9, "kinetic_energy_and_motion": "O 47%, In 46%"}, {"frequency_cm-1": 252, "symmetry": "B3u", "allowed_in": "infrared", "gruneisen_parameter": -0.31, "slope_cm-1_per_GPa": -0.7, "kinetic_energy_and_motion": "O 63%, Fe 35%"}, {"frequency_cm-1": 256, "symmetry": "B1u", "allowed_in": "infrared", "gruneisen_parameter": 1.61, "slope_cm-1_per_GPa": 3.8, "kinetic_energy_and_motion": "O 85%"}, {"frequency_cm-1": 267, "symmetry": "B3g", "allowed_in": "Raman", "gruneisen_parameter": 1.06, "slope_cm-1_per_GPa": 2.6, "kinetic_energy_and_motion": "O 72%, Fe 27%"}, {"frequency_cm-1": 274, "symmetry": "B2g", "allowed_in": "Raman", "gruneisen_parameter": 0.78, "slope_cm-1_per_GPa": 2.0, "kinetic_energy_and_motion": "O 90%"}, {"frequency_cm-1": 277, "symmetry": "Ag", "allowed_in": "Raman", "gruneisen_parameter": 1.12, "slope_cm-1_per_GPa": 2.9, "kinetic_energy_and_motion": "O 51%, Fe 49%"}, {"frequency_cm-1": 287, "symmetry": "Au", "allowed_in": "neither Raman nor infrared", "gruneisen_parameter": 0.23, "slope_cm-1_per_GPa": 0.6, "kinetic_energy_and_motion": "O 86%"}, {"frequency_cm-1": 288, "symmetry": "B2u", "allowed_in": "infrared", "gruneisen_parameter": 0.69, "slope_cm-1_per_GPa": 1.8, "kinetic_energy_and_motion": "O 74%, Fe 24%"}, {"frequency_cm-1": 288, "symmetry": "B1u", "allowed_in": "infrared", "gruneisen_parameter": 0.95, "slope_cm-1_per_GPa": 2.5, "kinetic_energy_and_motion": "O 80%, Fe 19%"}, {"frequency_cm-1": 299, "symmetry": "B1u", "allowed_in": "infrared", "gruneisen_parameter": 1.48, "slope_cm-1_per_GPa": 4.1, "kinetic_energy_and_motion": "O 96%"}, {"frequency_cm-1": 326, "symmetry": "Ag", "allowed_in": "Raman", "gruneisen_parameter": 0.79, "slope_cm-1_per_GPa": 2.4, "kinetic_energy_and_motion": "O 68%, Fe 31%"}, {"frequency_cm-1": 341, "symmetry": "B2g", "allowed_in": "Raman", "gruneisen_parameter": 0.19, "slope_cm-1_per_GPa": 0.6, "kinetic_energy_and_motion": "Fe 84%"}, {"frequency_cm-1": 351, "symmetry": "B2u", "allowed_in": "infrared", "gruneisen_parameter": 0.59, "slope_cm-1_per_GPa": 1.9, "kinetic_energy_and_motion": "O 92%"}, {"frequency_cm-1": 374, "symmetry": "B1g", "allowed_in": "Raman", "gruneisen_parameter": 3.27, "slope_cm-1_per_GPa": 11.4, "kinetic_energy_and_motion": "O 100%"}, {"frequency_cm-1": 380, "symmetry": "B3g", "allowed_in": "Raman", "gruneisen_parameter": 0.95, "slope_cm-1_per_GPa": 3.4, "kinetic_energy_and_motion": "O 99%"}, {"frequency_cm-1": 536, "symmetry": "B3u", "allowed_in": "infrared", "gruneisen_parameter": 1.85, "slope_cm-1_per_GPa": 9.2, "kinetic_energy_and_motion": "O 94%"}, {"frequency_cm-1": 550, "symmetry": "B1u", "allowed_in": "infrared", "gruneisen_parameter": 1.85, "slope_cm-1_per_GPa": 9.5, "kinetic_energy_and_motion": "O 94%"}, {"frequency_cm-1": 560, "symmetry": "B3g", "allowed_in": "Raman", "gruneisen_parameter": 1.8, "slope_cm-1_per_GPa": 9.4, "kinetic_energy_and_motion": "O 82%, Fe 18%; stretches Fe–O"}, {"frequency_cm-1": 587, "symmetry": "B1u", "allowed_in": "infrared", "gruneisen_parameter": 1.72, "slope_cm-1_per_GPa": 9.4, "kinetic_energy_and_motion": "O 90%; stretches Fe–O"}, {"frequency_cm-1": 634, "symmetry": "B2u", "allowed_in": "infrared", "gruneisen_parameter": 1.55, "slope_cm-1_per_GPa": 9.2, "kinetic_energy_and_motion": "O 74%, Fe 26%; stretches Fe–O"}, {"frequency_cm-1": 662, "symmetry": "B3u", "allowed_in": "infrared", "gruneisen_parameter": 1.1, "slope_cm-1_per_GPa": 6.8, "kinetic_energy_and_motion": "O 89%; stretches Fe–O"}, {"frequency_cm-1": 663, "symmetry": "Ag", "allowed_in": "Raman", "gruneisen_parameter": 1.35, "slope_cm-1_per_GPa": 8.3, "kinetic_energy_and_motion": "O 95%; stretches Fe–O"}, {"frequency_cm-1": 670, "symmetry": "B3g", "allowed_in": "Raman", "gruneisen_parameter": 1.41, "slope_cm-1_per_GPa": 8.8, "kinetic_energy_and_motion": "O 91%"}, {"frequency_cm-1": 766, "symmetry": "B1u", "allowed_in": "infrared", "gruneisen_parameter": 0.83, "slope_cm-1_per_GPa": 5.9, "kinetic_energy_and_motion": "O 97%; stretches Fe–O"}], "bulk_modulus_GPa": 107, "percent_change_of_axes_for_1_percent_of_volume": {"a": 0.33, "b": 0.42, "c": 0.25}}, "ground_state": {"method": "r²SCAN+U", "program": "dft", "energy_above_hull_meV_per_atom": 0, "magnetic_order": "antiferromagnetic"}, "notes_on_the_results": {"notes": ["A separate calculation of its harmonic spectrum, by frozen waves, found no imaginary mode at its own wavevectors.", "The remaining notes are on the crystal's structure and ground state.", "The crystal's relaxation began in space group Ima2 with 18 atoms in the primitive cell, and ended within 0.03 Å of the higher symmetry of space group Imma."]}, "run_times": {"this_property": ["r²SCAN+U relaxation in a fixed cell, 6 runs (36 atoms, 72 k-points, spin-polarised): from 33 s (1 step) to 63 s (5 steps) on 16 vCPUs (AMD EPYC), summing to 5.0 min.", "r²SCAN+U finite-difference Γ-point phonons with their ground state, 3 runs (36 atoms, 32 k-points, spin-polarised): 10 to 19 min each on 16 vCPUs (Intel Xeon), summing to 42 min.", "Together these used 13 vCPU-hours."]}}